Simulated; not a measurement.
{"formula": "Na4In3RuO8", "space_group": "R-3m", "property": "electric field gradients and quadrupole couplings", "method": {"name": "r²SCAN", "program": "dft", "known_error": "In our tests on 74 crystals, none a known magnet or with a U, 83 quadrupole couplings lay typically 10% from the measured ones, but small ones can be far off, and in four salts with nearly degenerate d orbitals Fe's Mössbauer splittings were mostly 1.6 to 3 times too large."}, "notes": ["The gradients are for atoms at rest. Vzz is the tensor's principal value of largest size. A coupling is the size of eQVzz/h, for the isotope's tabulated quadrupole moment Q (Stone, IAEA, INDC(NDS)-0833, 2021). A site's number counts its element's sites in the structure's order.", "Spin–orbit coupling is left out, which can move the gradients at and beside In. In our tests it moved some heavy elements' by next to nothing, and Bi's in Bi₂Se₃ by over half.", "The gradients are those of the magnetic state, whose order, uneven filling of the orbitals or slight distortion can give a site a gradient or an asymmetry that the structure's symmetry forbids. Where it makes a site's atoms differ, the largest is given. An NQR line leaves out the hyperfine field of that order, which would split it.", "The remaining notes are on the crystal's structure and ground state.", "r²SCAN can choose the wrong magnetic order, or give one to a crystal that really has none."], "caution": "The crystal's structure or ground state is in some doubt; see the notes after the results.", "structure": {"cell": {"a": 6.426, "c": 16.119}, "sites": [["Na", "3a", 0, 0, 0], ["Na", "9e", 0.5, 0, 0], ["In", "9d", 0.5, 0, 0.5], ["Ru", "3b", 0, 0, 0.5], ["O", "6c", 0, 0, 0.2391], ["O", "18h", 0.1615, 0.8385, 0.5699]], "relaxed_in": "r²SCAN", "starting_structure": "a calculated one from the Alexandria database"}, "values": {"sites": {"Na1": {"Vzz_1e21_V_per_m2": -0.185, "asymmetry": 0.0, "isotope": "23Na", "quadrupole_coupling_size_MHz": 0.466, "highest_NQR_line_MHz": 0.233}, "Na2": {"Vzz_1e21_V_per_m2": -0.56, "asymmetry": 0.69, "isotope": "23Na", "quadrupole_coupling_size_MHz": 1.42, "highest_NQR_line_MHz": 0.765}, "In": {"Vzz_1e21_V_per_m2": 5.38, "asymmetry": 0.17, "Vzz_axis": "at 55° to its shortest bond (to O)", "isotope": "115In", "quadrupole_coupling_size_MHz": 100, "highest_NQR_line_MHz": 16.7}, "Ru": {"Vzz_1e21_V_per_m2": 17.7, "asymmetry": 0.0, "isotope": "101Ru", "quadrupole_coupling_size_MHz": 197, "highest_NQR_line_MHz": 59.2}, "O1": {"Vzz_1e21_V_per_m2": -1.61, "asymmetry": 0.0, "isotope": "17O", "quadrupole_coupling_size_MHz": 0.994, "highest_NQR_line_MHz": 0.298}, "O2": {"Vzz_1e21_V_per_m2": 3.65, "asymmetry": 0.46, "isotope": "17O", "quadrupole_coupling_size_MHz": 2.26, "highest_NQR_line_MHz": 0.653}}}, "ground_state": {"method": "r²SCAN", "program": "dft", "energy_above_hull_meV_per_atom": 37, "magnetic_order": "ferromagnetic", "kind_of_order_is_decided_in_this_method": false}, "notes_on_the_results": {"notes": ["By Löwdin's projections, In's p orbital along the axis of Vzz holds 0.42 electrons, and the two across it 0.42 each on average. These counts move charge from anions to cations, so they compare only between sites with like neighbours, and to about 0.03 electron. In our tests an imbalance of under 0.2 electron followed the gradient poorly.", "The remaining notes are on the crystal's structure and ground state.", "The magnetic order is undecided, since the lowest states are too close to rank with confidence.", "The gap depends on the order: in r²SCAN and on the same k-points, another state, with opposed spins and no net moment, has a gap that is 0.24 eV wider.", "Without a U, the gap in r²SCAN of a compound with moments on an open d shell can be several times too narrow.", "The ground state leaves out spin–orbit coupling, which is strong on Ru, and can change or remove the moments, and with them the order and any gap."]}, "run_times": {"this_property": ["r²SCAN single point with electric field gradients (16 atoms, 6×6×6 k-mesh, spin-polarised): 10 s on 16 vCPUs (Intel Xeon).", "r²SCAN single point (16 atoms, 6×6×6 k-mesh, spin-polarised): 19 s on 16 vCPUs (Intel Xeon).", "Together these used 7.7 vCPU-minutes."]}}